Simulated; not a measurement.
{"formula": "Cs2CeW3O12", "space_group": "R-3m", "property": "refractive index and optical absorption", "method": {"name": "r²SCAN by independent particles, moved to HSE06's gap, without excitons, local fields, phonons or spin–orbit coupling", "program": "dft", "known_error": "In our tests on 54 crystals with direct gaps over 1.2 eV, it missed the refractive index measured below the gap by 3% on average, while Abbe numbers were about a quarter too high, and absorption near the edge was often only half the measured."}, "notes": ["If p, d or f levels of W form a band edge, spin–orbit coupling mixes them, which can brighten a weak or forbidden transition, though not one that parity forbids, and can shrink the spread between polarisations. r²SCAN misplaces the f levels of Ce, so the transitions from or to them are unreliable.", "The onsets share the error of HSE06's gap. In our three tests on gaps that end in an empty f level, HSE06 without spin–orbit coupling lay 0 to 1.1 eV above the measured optical gap.", "Coordinates of k are in the reciprocal axes of the conventional cell.", "The remaining notes are on the crystal's structure and ground state.", "The gap in r²SCAN is typically 20 to 30% too narrow, by our tests.", "With spin–orbit coupling a gap in r²SCAN is usually too narrow, so it needn't be nearer the real one than the gap without."], "caution": "Some of these results are doubtful; see the notes after them.", "values": {"refractive_index_at_long_wavelengths": 2.15, "electronic_permittivity": 4.64, "refractive_index_at_589_nm": 2.25, "refractive_index_at_589_nm_by_polarisation": {"across c": 2.21, "along c": 2.32}, "birefringence_at_long_wavelengths": 0.095, "birefringence_at_589_nm": 0.111, "abbe_number": 16, "onset_of_direct_absorption_at_1_per_μm_eV": 3.79, "onset_above_band_gap_eV": 0.48, "onset_of_direct_absorption_at_10_per_μm_eV": 4.0, "direct_absorption_at_589_nm_per_μm": 0, "efficiency_of_an_ideal_solar_cell_0.5_μm_thick_by_direct_absorption_percent": 0.5}, "structure": {"cell": {"a": 7.368, "c": 19.048}, "sites": [["Cs", "6c", 0, 0, 0.38], ["Ce", "3a", 0, 0, 0], ["W", "9d", 0.5, 0, 0.5], ["O", "18h", 0.1221, 0.8779, 0.1788], ["O", "18h", 0.1417, 0.8583, 0.9308]], "relaxed_in": "r²SCAN", "starting_structure": "a calculated one from the Alexandria database"}, "ground_state": {"method": "r²SCAN", "program": "dft", "energy_above_hull_meV_per_atom": 49, "magnetic_order": "none"}, "notes_on_the_results": {"notes": ["Every transition is moved up by 1.18 eV, which makes the least direct gap 3.31 eV, as in HSE06. That is also its band gap.", "The transition across r²SCAN's least direct gap, at the zone-boundary point k = (0, 0, 1.5), is forbidden or nearly so: its Kane energy 2|p|²/m is under 0.01 eV. The first transition at that point whose mean Kane energy is 1 eV or more lies 0.75 eV higher.", "Direct absorption that is under 1 per μm, but can still matter in a thick piece, begins at the least direct gap of 3.31 eV.", "Some polarisation reaches 1 per μm at 3.72 eV, and at 3.81 eV all of them do, a spread of 0.09 eV. By axis, it is first reached at 3.81 eV across c and 3.72 eV along c.", "Up to 10 eV, the mean ε₂, smoothed by 0.1 eV, has a peak of 9.6 at 5.8 eV.", "Spin–orbit coupling, which is left out, narrows the least direct gap by 0.08 eV, and may move the onsets by as much."]}, "run_times": {"this_property": ["HSE06 single point with band energies (18 atoms, 3×3×3 k-mesh, bands at 3 k-points): 37 s on 16 vCPUs (AMD EPYC).", "r²SCAN single point with independent-particle optics (18 atoms, 4×4×4 k-mesh, 160 bands, k·p interpolation between the k-points): 58 s on 4 vCPUs (AMD EPYC).", "r²SCAN single point with independent-particle optics (18 atoms, 4×4×4 k-mesh, 1 k-point for the optics, 55 empty bands): 22 s on 4 vCPUs (AMD EPYC).", "Together these used 15 vCPU-minutes."]}}